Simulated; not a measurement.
{"formula": "CaMgZnIn", "space_group": "F-43m", "property": "Bader charges", "method": {"name": "r²SCAN, with Bader's analysis of the density", "program": "our DFT code", "known_error": "In our tests on over 100 crystals, our DFT code's and VASP's mean charges of an element differed by 0.01 e in the median, and by about 0.3 e at most, in perchlorates, where our DFT code's match a calculation with all the electrons."}, "notes": ["A Bader charge is not an oxidation state: in a salt it's usually smaller, and in an alloy it also counts how the atoms share the space.", "Our own script averages the atoms' charges, and gives any maximum of the density on a bond between two like atoms of a non-metal or metalloid to those atoms.", "Electrons between the atoms, as in an electride, count as an atom's unless the density has a maximum there."], "structure": {"cell": {"a": 7.132}, "sites": [["Ca", "4a", 0, 0, 0], ["Mg", "4b", 0.5, 0.5, 0.5], ["Zn", "4c", 0.25, 0.25, 0.25], ["In", "4d", 0.75, 0.75, 0.75]], "relaxed_in": "r²SCAN", "starting_structure": "a calculated one from the Alexandria database"}, "values": {"mean_charges_e": {"Ca": 1.27, "Mg": 1.44, "Zn": -1.05, "In": -1.65}, "mean_basin_volumes_Å3": {"Ca": 14.2, "Mg": 8.1, "Zn": 29.2, "In": 39.2}}, "ground_state": {"method": "r²SCAN", "program": "our DFT code", "energy_above_hull_meV_per_atom": 80, "magnetic_order": "none"}, "run_times": {"this_property": ["Our DFT code, r²SCAN single point with Bader charges (4 atoms, 13×13×13 k-mesh): 16 s on 4 vCPUs (AMD EPYC)."]}}